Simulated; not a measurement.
{"formula": "CoCrN2", "space_group": "R3m", "property": "plasma frequency and Fermi velocity", "method": {"name": "r²SCAN", "program": "The DFT code and BoltzTraP2 26.3.1", "known_error": "In our tests on 28 metals, its plasma frequencies missed the measured ones by 13% in the median and were mostly too high, most of all in the magnets Fe and FeSn, at 1.7 and 2.6 times the measured."}, "notes": ["BoltzTraP2 interpolated the bands from 512 irreducible k-points. The sums over the Fermi surface are at 300 K, without spin–orbit coupling. The plasma frequency is Drude's, unscreened. All electrons are taken to have one mean free path λ, which isn't calculated. Correlations that make electrons heavier are left out.", "These are the figures of the magnetic order that is given, and can change much with that order.", "The remaining notes are on the crystal's structure and ground state.", "r²SCAN can give a metal moments that are too large, or that the real one lacks, and can choose the wrong order.", "r²SCAN puts the magnetic metals Cr, Fe and Co too low in energy beside many of their compounds, so this crystal's energy above the hull may be too high."], "values": {"plasma_frequency_eV": 3.04, "rms_fermi_velocity_1e5_m_per_s": 2.95, "resistivity_times_mean_free_path_1e-16_ohm_m2": 16.4, "lowest_plasma_frequency_eV": 2.12, "highest_plasma_frequency_eV": 3.42, "resistivity_times_mean_free_path_along_best_axis_1e-16_ohm_m2": 13.0, "resistivity_times_mean_free_path_along_worst_axis_1e-16_ohm_m2": 33.4, "spin_polarisation_of_current_percent": 7}, "structure": {"cell": {"a": 3.104, "c": 14.787}, "sites": [["Co", "3a", 0, 0, 0], ["Cr", "3a", 0, 0, 0.4937], ["N", "3a", 0, 0, 0.3704], ["N", "3a", 0, 0, 0.8686]], "relaxed_in": "r²SCAN", "starting_structure": "a calculated one from the Alexandria database"}, "ground_state": {"method": "r²SCAN", "program": "dft", "energy_above_hull_meV_per_atom": 125, "magnetic_order": "ferrimagnetic"}, "notes_on_the_results": {"notes": ["The plasma frequency is 3.42 eV in the ab plane and 2.12 along c, with a root mean square of 3.04.", "The resistivity times λ is 13.0 × 10⁻¹⁶ Ω m² in the ab plane and 33.4 along c, with a harmonic mean of 16.4.", "The mean plasma frequency is 2.22 eV for the majority spin and 2.08 eV for the minority spin, which add in squares. In these sums the two spins have 0.19 and 0.23 states per eV and atom, with root-mean-square velocities of 3.19 and 2.72 × 10⁵ m/s. With one relaxation time, the current's spin polarisation is 7%, in favour of the majority spin.", "The remaining notes are on the crystal's structure and ground state.", "Another structure of this formula, one from our own calculations in space group P-4m2, lies 39 meV per atom below the crystal."]}, "run_times": {"this_property": ["r²SCAN single point with band energies, 3 runs (4 atoms, 6,912 k-points, spin-polarised): from 16 s (bands at 320 k-points) to 20 s (bands at 512 k-points) on 16 vCPUs, summing to 56 s.", "BoltzTraP2, band interpolation and Boltzmann transport, 2 runs (4 atoms, 6 bands): 4 s (213 irreducible k-points) and 5 s (512 irreducible k-points) on 4 vCPUs (AMD EPYC).", "Together these used 16 vCPU-minutes."]}}